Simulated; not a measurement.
{"formula": "AgBiIn4S8", "space_group": "R3m", "property": "refractive index and optical absorption", "method": {"name": "r²SCAN by independent particles, moved to HSE06's gap, without excitons, local fields, phonons or spin–orbit coupling", "program": "dft", "known_error": "In our tests on 54 crystals with direct gaps over 1.2 eV, it missed the refractive index measured below the gap by 3% on average, while Abbe numbers were about a quarter too high, and absorption near the edge was often only half the measured."}, "notes": ["If p, d or f levels of Bi form a band edge, spin–orbit coupling mixes them, which can brighten a weak or forbidden transition, though not one that parity forbids.", "The onsets share the error of HSE06's gap. In our tests on 80 compounds of Cu or Ag, HSE06 missed the measured gap by 0.35 eV on average, and was usually too narrow.", "The remaining notes are on the crystal's structure and ground state.", "r²SCAN puts Cu's and Ag's filled d levels too high, so such a compound's gap is typically 0.6 to 1.1 eV too narrow, and can close."], "caution": "Some of these results are doubtful; see the notes after them.", "values": {"refractive_index_at_long_wavelengths": 2.73, "electronic_permittivity": 7.43, "refractive_index_at_589_nm": 2.99, "refractive_index_at_589_nm_by_polarisation": {"across c": 2.96, "along c": 3.05}, "birefringence_at_long_wavelengths": 0.057, "birefringence_at_589_nm": 0.09, "abbe_number": null, "onset_of_direct_absorption_at_1_per_μm_eV": 1.16, "onset_above_band_gap_eV": 0.47, "onset_of_direct_absorption_at_10_per_μm_eV": 2.85, "direct_absorption_at_589_nm_per_μm": 1.3, "efficiency_of_an_ideal_solar_cell_0.5_μm_thick_by_direct_absorption_percent": 12.2}, "structure": {"cell": {"a": 7.782, "c": 19.203}, "sites": [["Ag", "3a", 0, 0, 0], ["Bi", "3a", 0, 0, 0.3663], ["In", "3a", 0, 0, 0.7494], ["In", "9b", 0.1595, 0.8405, 0.2069], ["S", "3a", 0, 0, 0.1308], ["S", "3a", 0, 0, 0.6152], ["S", "9b", 0.1611, 0.8389, 0.4648], ["S", "9b", 0.1732, 0.8268, 0.9487]], "relaxed_in": "r²SCAN", "starting_structure": "a calculated one from the Alexandria database"}, "ground_state": {"method": "r²SCAN", "program": "dft", "energy_above_hull_meV_per_atom": 22, "magnetic_order": "none"}, "notes_on_the_results": {"notes": ["Every transition is moved up by 0.42 eV, which makes the least direct gap 1.07 eV, as in HSE06. The band gap in HSE06 is 0.69 eV, and without phonons nothing is absorbed between the two.", "The transition across r²SCAN's least direct gap, at Γ, is weak: its Kane energy 2|p|²/m is 0.08 eV, as a mean over polarisations (0.00 across c and 0.23 along c). The first transition at that point whose mean Kane energy is 1 eV or more lies 1.19 eV higher.", "The polarisations' onsets lie close together: their spread, from where one reaches 1 per μm to where all do, is 0.05 eV.", "Up to 8 eV, the mean ε₂, smoothed, has peaks of 0.47 at 1.3 eV and 11 at 4.8 eV.", "Light of 589 nm lies above the direct gap, so the index there is the real part of a complex one, which we haven't tested and which can change fast with the wavelength. The mean index rises by 0.2129 from 656 to 486 nm, for an Abbe number of 9.3, which doesn't count, since the crystal absorbs at or near those wavelengths.", "Sunlight (AM1.5G) offers 60.9 mA/cm² above the band gap of 0.69 eV, of which a film 500 nm thick on a mirror, with no reflection at its front, absorbs 33.1 by direct transitions. With only the radiative loss of a perfect absorber with that gap, a film's efficiency would be 12.2%. With so indirect a gap a real film also absorbs with a phonon's help, as silicon does, and could be far more efficient."]}, "run_times": {"this_property": ["HSE06 single point with band energies (14 atoms, 4×4×4 k-mesh, bands at 2 k-points): 67 s on 16 vCPUs (AMD EPYC).", "HSE06 single point (14 atoms, 4×4×4 k-mesh): 68 s on 16 vCPUs (AMD EPYC).", "r²SCAN single point with independent-particle optics, 2 runs (14 atoms, 100 k-points): 28 s (1 k-point for the optics, 21 empty bands) and 8.9 min (62 empty bands) on 4 vCPUs (AMD EPYC).", "Together these used 74 vCPU-minutes."]}}